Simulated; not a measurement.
{"formula": "C2H20CuLi2N6O22P6", "space_group": "P-1", "property": "surface energy and band edges", "of": {"face": "(0 0 1)", "termination": "H (out of LiH), with HN (out of HNO) at 0.84 Å, H (out of CH) at 0.99 Å, N at 1.61 Å, C (out of CH) at 1.76 Å, O (out of HNO) at 1.93 Å, H at 2.31 Å, Li (out of LiH) at 2.67 Å and HN at 2.86 Å beneath it as cut"}, "method": {"name": "r²SCAN+rVV10 on a slab, with HSE06 for the band edges that are marked so", "program": "dft", "known_error": "Magnets with a gap are untested, and on ten faces of other crystals ionisation energies were on average 0.8 eV too low in r²SCAN and 0.4 eV off in HSE06, and up to 1.7 and 1.1 too low."}, "notes": ["The slab was started in the crystal's magnetic order, and no other was tried at the face.", "The band edges are the crystal's own, and leave out the face's states in the gap.", "The moments are sizes, for each element's outermost atoms, however deep those lie. Each is within a sphere whose radius is about 0.4 of its atom's shortest bond, so a change in that bond at the face changes the value by that alone.", "The cut isn't flat, but goes round some atoms.", "The cut breaks 3.1 Li–O (1.87 Å) bonds per nm², besides 9.3 H···O (1.87 to 2.10 Å) hydrogen bonds, for the two new faces together.", "The slab's atoms weren't shaken in DFT, so any distortion that orders the orbitals at the face may have been missed. In our tests with a U on six faces whose ions have a choice of orbitals, shaking lowered two surface energies, by 12 and 23%.", "The slab is bare and stoichiometric. A learned potential (PET-OMat) chose its cut and starting positions, from which r²SCAN+rVV10 relaxed it, with its middle held. A reconstruction may have been missed.", "The remaining notes are on the crystal's structure and ground state.", "r²SCAN binds monovalent Cu in oxides too weakly against divalent Cu and the metal, by about 0.1 eV for each Cu atom in our test against measurement. So it makes Cu₂O unstable against CuO and Cu, though the real one is stable.", "Without a U, the gap in r²SCAN+rVV10 of a compound with moments on an open d shell can be several times too narrow.", "r²SCAN+rVV10 can choose the wrong magnetic order, or give one to a crystal that really has none."], "caution": "Some of these results are doubtful; see the notes after them.", "structure": {"cell": {"a": 7.379, "b": 9.23, "c": 9.345, "alpha": 85.72, "beta": 71.87, "gamma": 71.29}, "sites": [["Li", "2i", 0.3213, 0.4436, 0.353], ["Cu", "1a", 0, 0, 0], ["C", "2i", 0.2558, 1.0033, 0.4558], ["P", "2i", 0.0721, 0.4868, 0.7115], ["P", "2i", 0.1757, 0.7066, 0.158], ["P", "2i", 0.2322, 0.6771, 0.8444], ["O", "2i", 0.0265, 0.338, 0.7973], ["O", "2i", 0.0461, 0.8128, 0.8799], ["O", "2i", 0.1171, 0.8771, 0.1453], ["O", "2i", 0.1228, 0.3906, 0.2776], ["O", "2i", 0.1751, 0.5282, 0.8237], ["O", "2i", 0.222, 0.4343, 0.5629], ["O", "2i", 0.2965, 0.6263, 0.9948], ["O", "2i", 0.3004, 0.6392, 0.2586], ["O", "2i", 0.3212, 0.0126, 0.8621], ["O", "2i", 0.3855, 0.2295, 0.0088], ["O", "2i", 0.4118, 0.6858, 0.7208], ["N", "2i", 0.2036, 0.0659, 0.3357], ["N", "2i", 0.2636, 0.0916, 0.5586], ["N", "2i", 0.3018, 0.8529, 0.4725], ["H", "2i", 0.1535, 0.1813, 0.3286], ["H", "2i", 0.1768, 0.0024, 0.2651], ["H", "2i", 0.2412, 0.2049, 0.5427], ["H", "2i", 0.2964, 0.0482, 0.6542], ["H", "2i", 0.3004, 0.7838, 0.3935], ["H", "2i", 0.2792, 0.287, 0.0954], ["H", "2i", 0.3317, 0.098, 0.9126], ["H", "2i", 0.3495, 0.803, 0.5606], ["H", "2i", 0.4229, 0.9242, 0.8835], ["H", "2i", 0.4219, 0.3065, 0.9404]], "relaxed_in": "r²SCAN+rVV10", "starting_structure": "a measured one from the Crystallography Open Database", "slab": {"atoms": 177, "thickness_A": 26.6, "surface_cell": {"a": 7.38, "b": 9.23, "gamma": 71.3}}}, "values": {"surface_energy_J_per_m2": 0.32, "ionisation_energy_eV": 5.97, "electron_affinity_eV": 4.67, "ionisation_energy_hse06_eV": 7.51, "electron_affinity_hse06_eV": 3.38, "gap_at_face_eV": 1.16, "filled_surface_states_above_valence_top_eV": 0.15, "tensile_surface_stress_averaged_over_directions_N_per_m": -0.2, "outer_atoms_move_out_from_slab_middle_A": {"H": -1.55}, "moment_within_spheres_of_topmost_atoms_μB": {"Cu": 0.76}, "their_moment_within_spheres_in_the_crystal_μB": {"Cu": 0.75}}, "ground_state": {"method": "r²SCAN+rVV10", "program": "dft", "energy_above_hull_meV_per_atom": 39, "magnetic_order": "ferromagnetic", "kind_of_order_is_decided_in_this_method": false}, "notes_on_the_results": {"notes": ["Relaxing moves H atoms by up to 2.2 Å, so the values are of a face that has rearranged, and may no longer end as it was cut.", "The remaining notes are on the crystal's structure and ground state.", "The magnetic order is undecided, since the lowest states are too close to rank with confidence. The spins lie 7.4 Å or more apart and hardly couple, so they would be paramagnetic at all but the lowest temperatures."]}, "run_times": {"this_property": ["The learned potential PET-OMat, first guess at the structure, which DFT may not use (59 atoms): 25 s on 4 vCPUs (Intel Xeon).", "The learned potential PET-OMat, screening and relaxations of candidate slabs, 6 runs: from 10 s (at most 96 atoms) to 23 min (at most 200 atoms, 12 faces) on 16 vCPUs, summing to 37 min.", "r²SCAN+rVV10 relaxation in a fixed cell, 6 runs (spin-polarised, cell with vacuum): from 74 s (118 atoms, 4 k-points, 8 steps) to 7.0 min (295 atoms, 6 k-points, 10 steps) on 16 vCPUs (AMD EPYC), summing to 22 min.", "r²SCAN+rVV10 single point, 12 runs (spin-polarised): from 22 s (59 atoms, 36 k-points) to 5.9 min (295 atoms, 12 k-points, cell with vacuum) on 16 vCPUs (AMD EPYC), summing to 18 min.", "r²SCAN+rVV10 single point with band energies, 4 runs (spin-polarised): from 15 s (59 atoms, 18 k-points, bands at 1 k-point) to 9.7 min (295 atoms, 12 k-points, bands at 14 k-points, cell with vacuum) on 16 vCPUs (AMD EPYC), summing to 16 min.", "HSE06 single point with band energies (59 atoms, 18 k-points, bands at 1 k-point, spin-polarised): 54 s on 32 vCPUs (AMD EPYC).", "HSE06 single point, 3 runs (4 k-points, spin-polarised, cell with vacuum): from 3.2 min (118 atoms) to 12 min (177 atoms) on 16 vCPUs (AMD EPYC), summing to 21 min.", "Together these used 31 vCPU-hours.", "These runs were for 3 cuts of its faces together."]}}